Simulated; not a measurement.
{"formula": "Zr3Cu3C", "space_group": "Fd-3m", "property": "Bader charges", "method": {"name": "r²SCAN, with Bader's analysis of the density", "program": "our DFT code", "known_error": "In our tests on over 100 crystals, our DFT code's and VASP's mean charges of an element differed by 0.01 e in the median, and by about 0.3 e at most, in perchlorates, where our DFT code's match a calculation with all the electrons."}, "notes": ["Sites are numbered by element in the order of the structure's list, and are given only where an element's atoms differ by 0.05 e or more.", "A Bader charge is not an oxidation state: in a salt it's usually smaller, and in an alloy it also counts how the atoms share the space.", "Our own script averages the atoms' charges, and gives any maximum of the density on a bond between two like atoms of a non-metal or metalloid to those atoms.", "Electrons between the atoms, as in an electride, count as an atom's unless the density has a maximum there."], "values": {"mean_charges_e": {"Zr": 1.5, "Cu": -0.75, "C": -2.28}, "charges_of_unlike_sites_e": {"Cu1": -0.66, "Cu2": -0.79}, "mean_basin_volumes_Å3": {"Zr": 14.5, "Cu": 16.2, "C": 14.4}}, "structure": {"origin_choice": 2, "cell": {"a": 11.951}, "sites": [["Zr", "48f", 0.43, 0.125, 0.125], ["Cu", "16c", 0, 0, 0], ["Cu", "32e", 0.2034, 0.2034, 0.2034], ["C", "16d", 0.5, 0.5, 0.5]], "relaxed_in": "r²SCAN", "starting_structure": "a calculated one from the Alexandria database"}, "ground_state": {"method": "r²SCAN", "program": "our DFT code", "energy_above_hull_meV_per_atom": 31, "magnetic_order": "none"}, "run_times": {"this_property": ["Our DFT code, r²SCAN single point with Bader charges (28 atoms, 6×6×6 k-mesh): 14 s on 16 vCPUs (AMD EPYC)."]}}